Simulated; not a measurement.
{"formula": "Sn2Se3S", "space_group": "P-1", "property": "dielectric response", "method": {"name": "r²SCAN perturbation theory for the field, and r²SCAN+rVV10 finite displacements for the vibrations, at 0 K", "program": "dft", "known_error": "In our tests against measurements, in r²SCAN, electronic permittivities of main-group and closed-shell compounds were typically 4% too high (65 crystals), and static ones under 20 were 4% off (85, mostly measured at room temperature)."}, "notes": ["In our tests on crystals that have gaps under 1.5 eV and no Pb or Bi, the electronic permittivity was up to 40% off.", "The indices and the reflectance, at normal incidence, hold well below the gap and above the vibrations, and the polarisability is by Clausius and Mossotti's relation. A single permittivity is a mean over directions, and the single index and the reflectance follow from the mean electronic permittivity. The principal indices are listed lowest first, and the birefringence is their spread.", "Tensors have x along a and y in the plane of a and b, and a Born tensor is that of the atom at its site's listed position, with a row for each direction of the field. An element's sites are numbered in the structure's order.", "The listed frequencies are harmonic, at Γ and transverse, with each degenerate set given once. Stability away from Γ wasn't calculated.", "The values leave out spin–orbit coupling."], "caution": "Some of these results are doubtful; see the notes after them.", "structure": {"cell": {"a": 6.661, "b": 7.566, "c": 7.566, "alpha": 60.01, "beta": 73.25, "gamma": 89.72}, "sites": [["Sn", "2i", 0.0006, 0.0001, 0.2527], ["Sn", "2i", 0.001, 0.502, 0.7486], ["Se", "2i", 0.251, 0.8739, 0.9988], ["Se", "2i", 0.2525, 0.3744, 0.4983], ["Se", "2i", 0.2526, 0.3753, 0.9988], ["S", "2i", 0.2273, 0.8705, 0.5073]], "relaxed_in": "r²SCAN+rVV10", "starting_structure": "a calculated one from the Open Quantum Materials Database"}, "values": {"static_permittivity": 14.5, "electronic_permittivity": 7.73, "ionic_permittivity": 6.73, "refractive_index": 2.78, "principal_refractive_indices": [2.376, 2.959, 2.965], "birefringence": 0.588, "reflectance_below_the_gap": 0.222, "electronic_polarisability_Å3_per_formula_unit": 25.7, "static_permittivity_tensor": [[7.43, 0.07, 3.95], [0.07, 18.7, 0], [3.95, 0, 17.3]], "electronic_permittivity_tensor": [[6.0, 0.02, 0.99], [0.02, 8.78, -0.02], [0.99, -0.02, 8.41]], "born_charges_e": [{"site": "Sn1", "mean": 3.85, "tensor": [[1.92, 0.13, 0.99], [0.06, 5.0, -0.05], [1.03, -0.09, 4.63]]}, {"site": "Sn2", "mean": 3.83, "tensor": [[2.07, -0.1, 1.07], [-0.02, 4.88, 0.04], [1.03, 0.08, 4.53]]}, {"site": "Se1", "mean": -1.92, "tensor": [[-1.01, 0.02, -0.52], [0, -2.51, 0.07], [-0.5, 0.07, -2.22]]}, {"site": "Se2", "mean": -1.81, "tensor": [[-0.88, 0.02, -0.52], [0.02, -2.26, 0.02], [-0.54, 0.02, -2.29]]}, {"site": "Se3", "mean": -1.86, "tensor": [[-0.98, -0.03, -0.53], [-0.02, -2.48, -0.06], [-0.52, -0.06, -2.12]]}, {"site": "S", "mean": -2.09, "tensor": [[-1.12, -0.05, -0.5], [-0.04, -2.63, -0.01], [-0.51, -0.01, -2.52]]}], "infrared_active_frequencies_cm-1": [68, 79, 108, 126, 136, 150, 156, 158, 169, 178, 193, 234, 240, 242, 297], "permittivity_that_each_adds": [0.01, 0.01, 0.06, 0.29, 0.08, 1.73, 2.27, 1.02, 0.18, 0.22, 0.09, 0.3, 0.04, 0.35, 0.09], "other_optical_frequencies_cm-1": [62, 68, 78, 81, 114, 122, 130, 133, 142, 162, 167, 177, 186, 211, 224, 239, 247, 290], "highest_polar_longitudinal_frequency_cm-1": 304}, "ground_state": {"method": "r²SCAN+rVV10", "program": "dft", "energy_above_hull_meV_per_atom": 10, "magnetic_order": "none"}, "notes_on_the_results": {"notes": ["Light that passes straight through the layers has indices of 2.959 and 2.965, which differ by 0.006. The least direct gap is only 0.80 eV in r²SCAN+rVV10, whose gaps are usually too narrow, so the electronic permittivity and the figures that grow with it may be too large. In our tests r²SCAN's ε∞ was 7% above measurement in GaAs, but 29% in Cu₂O, whose band edge has d states.", "For a field straight across the layers the static permittivity is 6.04. Of the 6.73 that the ions add to the mean permittivity, 2.27 comes from the vibration at 156 cm⁻¹ (kinetic energy 55% Se and 42% Sn), 1.73 from that at 150 cm⁻¹ (69% Se and 31% Sn) and 1.02 from that at 158 cm⁻¹ (63% Se and 36% Sn). The lowest vibration that adds 0.1 or more is at 126 cm⁻¹ (80% Se and 11% S), and adds 0.29. The polar vibrations' mean frequency, weighted by what each adds and taken over inverse squares, is 159 cm⁻¹.", "The lowest optical vibration's kinetic energy is 65% Sn and 33% Se, and the highest one's 64% S and 30% Sn.", "The structure's symmetry forbids piezoelectricity.", "The remaining notes are on the crystal's structure and ground state.", "At its size, the gap in r²SCAN+rVV10 is typically 20 to 40% too narrow, by our tests, and can be under half the real one."]}, "run_times": {"this_property": ["r²SCAN+rVV10 finite-difference Γ-point phonons with their ground state (12 atoms, 64 k-points): 6.5 min on 16 vCPUs (Intel Xeon).", "r²SCAN DFPT permittivity and Born charges with their ground state (12 atoms, 64 k-points, 216-point k-mesh for the density and further k-points of its own for the field's response): 4.1 min on 16 vCPUs (Intel Xeon).", "Together these used 2.8 vCPU-hours."]}}